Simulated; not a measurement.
{"formula": "BiCu2O3", "space_group": "C2/m", "property": "relaxed structure and formation energy", "method": {"name": "r²SCAN+U (U = 3 eV on Cu)", "program": "dft", "known_error": "On oxides, oxysalts and halides of mono- and divalent Cu in our tests, each left out of the fit of its elements' energies, it missed measured formation enthalpies by 0.02 eV per atom on average. Its competing phases and elements may have used any of our builds. Put on one zero, their energies agreed within 0.13 meV per atom in nine of ten, but about one magnetic run in fifty ended in another state."}, "notes": ["The values with spin–orbit coupling rest on a further run, with no atom moved and the spins started along c. All the others leave it out. In our tests on four compounds of Pb, formation energies lay 0.12 eV per atom below measured enthalpies on average without the coupling, and 0.03 below with it.", "The hull is built from a list of measured and predicted phases of these elements, in the same method. Most of those were relaxed by a learned potential and then loosely by DFT, which in a few left the potential's cell as it was.", "The energies of the metals with a U, and of O₂, F₂ and Cl₂, each have a shift that is fitted to measured formation enthalpies.", "A label such as Cu1 counts that element's sites, in the structure's order.", "The formation energy is relative to rhombohedral Bi, Cu's fitted energy and O₂'s fitted energy.", "r²SCAN+U can choose the wrong magnetic order, or give one to a crystal that really has none."], "caution": "Some of these results are doubtful; see the notes after them.", "values": {"formation_energy_eV_per_atom": -0.906, "energy_above_hull_meV_per_atom": 97, "band_gap_eV": 0.0, "states_at_fermi_level_per_eV_per_atom": 0.04, "unenhanced_sommerfeld_coefficient_mJ_per_K2_per_mol_of_atoms": 0.09, "density_g_per_cm3": 7.98, "volume_Å3_per_atom": 13.31, "magnetic_order": "ferrimagnetic", "kind_of_order_is_decided_in_this_method": false, "net_moment_μB_per_formula_unit": 0.0, "formation_energy_with_spin_orbit_eV_per_atom": -0.831, "band_gap_with_spin_orbit_eV": 0.0, "states_at_fermi_level_with_spin_orbit_per_eV_per_atom": 0.04, "dimensions_of_bonding": 3, "is_polar": false, "nearest_neighbours_Å": {"Cu–O": 1.83, "Bi–O": 2.24}, "neighbours": {"Bi": "6 O (2 at 2.24, 2 at 2.34 and 2 at 2.58 Å)", "Cu1": "2 O at 1.83 Å (180° apart) and 4 Cu at 2.80 Å", "Cu2": "4 O at 1.95 Å [CuO₄ square, angles 84 to 96°]", "Cu3": "4 O (2 at 1.90 and 2 at 2.30 Å, the nearest two 180° apart) and 2 Cu at 2.80 Å [CuO₄ square, uneven bonds, angles 83 to 97°]", "O1": "3 Cu (1 at 1.83 and 2 at 2.30 Å) and 2 Bi at 2.34 Å", "O2": "2 Cu at 1.90 and 1.95 Å (118° apart) and 2 Bi at 2.24 and 2.58 Å"}, "shortest_distances_of_other_pairs_Å": {"Bi–Cu": 3.1, "Bi–Bi": 3.62}, "lowest_mixture_of_other_formulas": [{"formula": "Bi2CuO4", "space_group": "P4/ncc", "share_of_atoms": 0.583, "formation_energy_eV_per_atom": -1.241, "structure_is_from": "the Materials Project"}, {"formula": "Cu2O", "space_group": "Pn-3m", "share_of_atoms": 0.25, "formation_energy_eV_per_atom": -0.575, "structure_is_from": "the Materials Project"}, {"formula": "CuO", "space_group": "C2/c", "share_of_atoms": 0.167, "formation_energy_eV_per_atom": -0.813, "structure_is_from": "the Materials Project"}], "energy_above_that_mixture_meV_per_atom": 97}, "structure": {"cell": {"a": 9.171, "b": 6.399, "c": 6.074, "beta": 116.32}, "sites": [["Bi", "4i", 0.3708, 0, 0.6546], ["Cu", "2a", 0, 0, 0], ["Cu", "2c", 0, 0, 0.5], ["Cu", "4e", 0.25, 0.25, 0], ["O", "4g", 0, 0.2867, 0], ["O", "8j", 0.1732, 0.2038, 0.6571]], "relaxed_in": "r²SCAN+U (U = 3 eV on Cu)", "before_relaxation": {"source": "a guess, made by putting other elements into another crystal's structure, and relaxing or resizing it with learned potentials", "space_group": "P2_1/c", "cell": {"a": 5.927, "b": 5.91, "c": 10.82, "beta": 121.25}, "sites": [["Bi", "4e", 0.1432, 0.0259, 0.3891], ["Cu", "2a", 0, 0, 0], ["Cu", "2b", 0.5, 0, 0], ["Cu", "4e", 0.4894, 0.713, 0.7545], ["O", "4e", 0.1303, 0.6474, 0.6813], ["O", "4e", 0.1647, 0.2117, 0.5877], ["O", "4e", 0.4768, 0.7155, 0.0568]]}}, "notes_on_the_results": {"notes": ["DFT reaches this structure both by itself and after a learned potential has taken the relaxation's first steps. No distortion of lower symmetry was looked for, except any that an order of spins or orbitals brings, so the crystal may be unstable against one.", "The states at the Fermi level are averaged over about 0.1 eV. Its bands overlap so little that this average may be what gives it most of them, so they and the Sommerfeld coefficient are only rough.", "Another order lies about as low in the rougher runs, and the net moment is small, so the kind of order isn't decided.", "The crystal's relaxation began in space group P2_1/c with 24 atoms in the primitive cell, and ended within 0.03 Å of the higher symmetry of space group C2/m.", "Through its 6 O, Bi shares edges with 3 Bi and 3 Cu, and corners with 8 Cu. Through its 2 O, Cu1 shares corners with 4 Bi and 4 Cu (Cu–O–Cu 84°). Through its 4 O, Cu2 shares edges with 2 Bi, and corners with 4 Bi and 4 Cu (Cu–O–Cu 118°). Through its 4 O, Cu3 shares edges with 2 Bi, and corners with 4 Bi and 6 Cu (Cu–O–Cu 84 to 168°).", "Another structure of this formula, one built by analogy with a form of Ag₂BiO₃, in space group P2_1/c, lies 10 meV per atom above the crystal.", "Occupations of the d shells' natural orbitals, out of 1 for each spin, with U = 3 eV on Cu: Cu2, majority 1.00 × 2, 0.99, 0.98 × 2 and minority 1.00 × 3, 0.97, 0.42; Cu1, 1.00 × 2, 0.99 × 2, 0.87 in both spins; Cu3, majority 1.00 × 2, 0.99 × 2, 0.95 and minority 1.00 × 3, 0.97, 0.68.", "The electrons with a U may settle in several states, and this is the lowest that a search found in this cell.", "It has no gap, as the valence and conduction bands overlap, by at least 0.12 eV.", "With spin–orbit coupling it has no gap, as the valence and conduction bands, of both spins together, overlap by at least 0.11 eV. Without it there is none, as they overlap by at least 0.12 eV. The two overlaps come from different k-points, so a change in them needn't all be the coupling's.", "The crystal comes out as a metal with its U, which suits insulators: a U favours moments, and an order of charges or orbitals that would open a gap can be missed."]}, "run_times": {"relaxation_and_ground_state": ["The learned potential PET-MAD, first guess at the structure, which DFT may not use (24 atoms): 20 s on 4 vCPUs (AMD EPYC).", "r²SCAN+U single point, 33 runs (spin-polarised): from 9 s (24 atoms, 36 k-points) to 68 s (48 atoms, 20 k-points, light settings) on 16 vCPUs, summing to 13 min.", "r²SCAN+U single point, 3 runs (24 atoms, light settings): from 13 s to 21 s (both of those: 18 k-points, spin-polarised) on 4 vCPUs (Intel Xeon), summing to 48 s.", "r²SCAN+U search for the lowest filling of the orbitals, 3 runs (24 atoms, spin-polarised, light settings): from 41 s (12 k-points) to 8.2 min (8 k-points) on 4 vCPUs (Intel Xeon), summing to 16 min.", "r²SCAN+U relaxation, 12 runs: from 11 s (24 atoms, 60 k-points, 2 steps) to 7.2 min (24 atoms, 120 k-points, spin-polarised, 28 steps) on 16 vCPUs, summing to 23 min.", "r²SCAN+U single point with band energies, 4 runs (12 atoms, 576 k-points, spin-polarised): from 11 s (bands at 29 k-points) to 42 s (bands at 384 k-points) on 16 vCPUs, summing to 1.8 min.", "r²SCAN+U single point with density of states (12 atoms, 147 k-points, 1,176-point k-mesh for the density of states, spin-polarised): 48 s on 16 vCPUs (Intel Xeon).", "r²SCAN+U+SOC single point with density of states (12 atoms, 147 k-points, 1,176-point k-mesh for the density of states): 5.2 min on 16 vCPUs (Intel Xeon).", "r²SCAN+U+SOC single point with band energies (12 atoms, 147 k-points, bands at 20 k-points): 23 s on 16 vCPUs (Intel Xeon).", "Together these used 13 vCPU-hours."]}}